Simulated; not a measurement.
{"series": "Core levels after adsorption of fluorinating gases on bare Rh(111)", "what_changes": "the gas", "about": "These values are gathered from the members' own records, and the series may have further members that aren't given here. A pair of members is compared in the methods that have both. The methods disagree on it if two put it in opposite orders, each by more than any stated margin, and it's otherwise too close to tell if one is within that margin. Signs are counted likewise. A percentage is null where the mean size is within the margin. Agreement between methods doesn't show that they're right.", "quantities": [{"quantity": "shift of the named atom's line from the free molecule's, in eV", "methods_and_checks": ["Plane-wave PAW DFT in VASP 6.6.1, as the difference of total energies with and without a core hole, corrected on a surface for the hole's periodic images. Each functional takes the same structure, which r²SCAN+rVV10 in our DFT code relaxed, mostly from a learned potential's proposal. Each element's binding energies are tied to one measured line, so the functionals' agreement on their size shows little, and it's their changes between members that test them. The runs have a frozen core, and on our test molecules r²SCAN's 2p shifts of Al, Si, P and S were on average 6 to 7% larger than all-electron PySCF's, by up to 0.6 eV, and some metals' were off by as large a share or more. A small shift whose initial- and final-state parts nearly cancel can be off by a larger one. A member with unlike atoms of an element gives the sort that its note names. Unless the quantity names an element, that atom can be of another element from one member to the next, as the one that binds comes first. Outside metals each face has its own zero, its vacuum level, so a change of binding energy between faces includes that of their potentials, and spectra wouldn't show it as it stands. Members can differ in their site and coverage, and their own records have the known errors."], "members": [{"member": "NF3", "note": "1s of N in NF3, bonded to 3 F, and to Rh of the surface; counted from free NF3's N bonded to 3 F; its sort is unchecked against measurements", "r²SCAN": -4.36, "RPBE": -4.52, "PBEsol": -4.27}, {"member": "SF4", "note": "2p3/2 of S in SF4, bonded to 4 F, and to 2 Rh of the surface; counted from free SF4's S bonded to 4 F; its sort is unchecked against measurements", "r²SCAN": -5.47, "RPBE": -5.37, "PBEsol": -5.13}], "agreement": {"margin": 0.1, "all methods": {"on_each_member's_sign": {"agree": 2, "disagree": 0}, "on_each_pair's_order": {"agree": 1, "disagree": 0}}, "RPBE against r²SCAN": {"on_each_member's_sign": {"agree": 2, "disagree": 0}, "on_each_pair's_order": {"agree": 1, "disagree": 0}, "mean_difference": -0.03, "mean_absolute_difference_as_percent_of_the_mean_size": 2.6, "mean_absolute_difference_in_changes_between_members_as_percent_of_their_mean_size": 23.4}, "PBEsol against r²SCAN": {"on_each_member's_sign": {"agree": 2, "disagree": 0}, "on_each_pair's_order": {"agree": 1, "disagree": 0}, "mean_difference": 0.215, "mean_absolute_difference_as_percent_of_the_mean_size": 4.4, "mean_absolute_difference_in_changes_between_members_as_percent_of_their_mean_size": 22.5}}}, {"quantity": "F 1s binding energy from the Fermi level, in eV", "methods_and_checks": ["Plane-wave PAW DFT in VASP 6.6.1, as the difference of total energies with and without a core hole, corrected on a surface for the hole's periodic images. Each functional takes the same structure, which r²SCAN+rVV10 in our DFT code relaxed, mostly from a learned potential's proposal. Each element's binding energies are tied to one measured line, so the functionals' agreement on their size shows little, and it's their changes between members that test them. The runs have a frozen core, and on our test molecules r²SCAN's 2p shifts of Al, Si, P and S were on average 6 to 7% larger than all-electron PySCF's, by up to 0.6 eV, and some metals' were off by as large a share or more. A small shift whose initial- and final-state parts nearly cancel can be off by a larger one. A member with unlike atoms of an element gives the sort that its note names. Unless the quantity names an element, that atom can be of another element from one member to the next, as the one that binds comes first. Outside metals each face has its own zero, its vacuum level, so a change of binding energy between faces includes that of their potentials, and spectra wouldn't show it as it stands. Members can differ in their site and coverage, and their own records have the known errors."], "members": [{"member": "NF3", "note": "1s of F in NF3, bonded to N; its sort is unchecked against measurements", "r²SCAN": 685.54, "RPBE": 685.43, "PBEsol": 685.48}, {"member": "SF4", "note": "1s of F in SF4, bonded to S, and to Rh of the surface; its sort is unchecked against measurements", "r²SCAN": 683.95, "RPBE": 683.87, "PBEsol": 683.94}], "agreement": {"margin": 0.1, "all methods": {"on_each_member's_sign": {"agree": 2, "disagree": 0}, "on_each_pair's_order": {"agree": 1, "disagree": 0}}, "RPBE against r²SCAN": {"on_each_member's_sign": {"agree": 2, "disagree": 0}, "on_each_pair's_order": {"agree": 1, "disagree": 0}, "mean_difference": -0.095, "mean_absolute_difference_as_percent_of_the_mean_size": 0.0, "mean_absolute_difference_in_changes_between_members_as_percent_of_their_mean_size": 1.9}, "PBEsol against r²SCAN": {"on_each_member's_sign": {"agree": 2, "disagree": 0}, "on_each_pair's_order": {"agree": 1, "disagree": 0}, "mean_difference": -0.035, "mean_absolute_difference_as_percent_of_the_mean_size": 0.0, "mean_absolute_difference_in_changes_between_members_as_percent_of_their_mean_size": 3.1}}}, {"quantity": "shift from the substrate's own line, of a surface atom that the species has changed, in eV", "methods_and_checks": ["Plane-wave PAW DFT in VASP 6.6.1, as the difference of total energies with and without a core hole, corrected on a surface for the hole's periodic images. Each functional takes the same structure, which r²SCAN+rVV10 in our DFT code relaxed, mostly from a learned potential's proposal. Each element's binding energies are tied to one measured line, so the functionals' agreement on their size shows little, and it's their changes between members that test them. The runs have a frozen core, and on our test molecules r²SCAN's 2p shifts of Al, Si, P and S were on average 6 to 7% larger than all-electron PySCF's, by up to 0.6 eV, and some metals' were off by as large a share or more. A small shift whose initial- and final-state parts nearly cancel can be off by a larger one. A member with unlike atoms of an element gives the sort that its note names. Unless the quantity names an element, that atom can be of another element from one member to the next, as the one that binds comes first. Outside metals each face has its own zero, its vacuum level, so a change of binding energy between faces includes that of their potentials, and spectra wouldn't show it as it stands. Members can differ in their site and coverage, and their own records have the known errors."], "members": [{"member": "NF3", "note": "3d5/2 of surface Rh bonded to 9 Rh, and to N of the species; its sort is unchecked against measurements", "r²SCAN": 0.07, "RPBE": 0.03, "PBEsol": 0.03}, {"member": "SF4", "note": "3d5/2 of surface Rh bonded to 9 Rh, and to F of the species; its sort is unchecked against measurements", "r²SCAN": -0.3, "RPBE": -0.32, "PBEsol": -0.31}], "agreement": {"margin": 0.1, "all methods": {"on_each_member's_sign": {"agree": 1, "disagree": 0, "too_close_to_tell": 1}, "on_each_pair's_order": {"agree": 1, "disagree": 0}}, "RPBE against r²SCAN": {"on_each_member's_sign": {"agree": 1, "disagree": 0, "too_close_to_tell": 1}, "on_each_pair's_order": {"agree": 1, "disagree": 0}, "mean_difference": -0.03, "mean_absolute_difference_as_percent_of_the_mean_size": 16.2, "mean_absolute_difference_in_changes_between_members_as_percent_of_their_mean_size": 5.4}, "PBEsol against r²SCAN": {"on_each_member's_sign": {"agree": 1, "disagree": 0, "too_close_to_tell": 1}, "on_each_pair's_order": {"agree": 1, "disagree": 0}, "mean_difference": -0.025, "mean_absolute_difference_as_percent_of_the_mean_size": 13.5, "mean_absolute_difference_in_changes_between_members_as_percent_of_their_mean_size": 8.1}}}]}